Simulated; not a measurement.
{"series": "Cu–C pairs in conductors", "what_changes": "the host", "about": "These values are gathered from the members' own records, and the series may have further members that aren't given here. A pair of members is compared in the methods that have both. The methods disagree on it if two put it in opposite orders, each by more than any stated margin, and it's otherwise too close to tell if one is within that margin. Signs are counted likewise. A percentage is null where the mean size is within the margin. Agreement between methods doesn't show that they're right.", "quantities": [{"quantity": "the greatest binding energy among the forms calculated, positive where the two attract, in eV", "methods_and_checks": [{"for": ["Ir, with Cu (in place of Ir) and C (between the sites)", "Mo, with Cu (in place of Mo) and C (between the sites)", "Rh, with Cu (in place of Rh) and C (between the sites)", "Ru, with Cu (in place of Ru) and C (between the sites)", "RuAl, with Cu (in place of Ru) and C (between the sites)"], "about": "Plane-wave PAW DFT in VASP 6.6.1, at 0 K and with no zero-point energy, in one periodic supercell of the ideal crystal. The learned potential PET-MAD proposed starts, and r²SCAN relaxed them. PBEsol and RPBE are single points on those structures, scaled to each one's own volume, and might themselves prefer others. All three share r²SCAN's corrections for a denser k-mesh and for elastic images. Against five measured pairs of substitutional metals in Cu and Ag, r²SCAN's mean error is 0.03 eV (29%), and it missed our mark on their differences, so close members may be out of order. It binds six measured pairs with interstitial guests in Nb and Ta 8 to 80% too weakly, which met our mark for two interstitials, and missed it for an interstitial with a substitutional guest. Compounds haven't been checked. In three tests in Al and Cu, a larger cell moved r²SCAN's values by 0.001 to 0.08 eV (2 to 60%)."}, {"for": ["fcc-Co, with Cu (in place of Co) and C (between the sites)"], "about": "Plane-wave PAW DFT in VASP 6.6.1, at 0 K and with no zero-point energy, in one periodic supercell of the ideal crystal. The learned potential PET-MAD proposed starts, and r²SCAN relaxed them. PBEsol and RPBE are single points on those structures, scaled to each one's own volume, and might themselves prefer others. All three share r²SCAN's corrections for a denser k-mesh and for elastic images. Against five measured pairs of substitutional metals in Cu and Ag, r²SCAN's mean error is 0.03 eV (29%), and it missed our mark on their differences, so close members may be out of order. It binds six measured pairs with interstitial guests in Nb and Ta 8 to 80% too weakly, which met our mark for two interstitials, and missed it for an interstitial with a substitutional guest. Compounds haven't been checked. In three tests in Al and Cu, a larger cell moved r²SCAN's values by 0.001 to 0.08 eV (2 to 60%). r²SCAN overstates cobalt's moment, which may shift these energies. In this host it often binds close pairs with C or N far more strongly than the other two methods, by enough to change the sign."}], "members": [{"member": "Ir, with Cu (in place of Ir) and C (between the sites)", "note": "r²SCAN's are 2.04 Å apart.", "r²SCAN": 0.429, "PBEsol": 0.389, "RPBE": 0.342}, {"member": "Mo, with Cu (in place of Mo) and C (between the sites)", "note": "r²SCAN's are 1.89 Å apart. Its own record lists doubts.", "r²SCAN": 0.811, "PBEsol": 0.807, "RPBE": 0.629}, {"member": "Rh, with Cu (in place of Rh) and C (between the sites)", "note": "r²SCAN's are 3.32 Å apart.", "r²SCAN": 0.15, "PBEsol": 0.15, "RPBE": 0.141}, {"member": "Ru, with Cu (in place of Ru) and C (between the sites)", "note": "r²SCAN's are 1.96 Å apart.", "r²SCAN": 0.205, "PBEsol": 0.186, "RPBE": 0.149}, {"member": "RuAl, with Cu (in place of Ru) and C (between the sites)", "note": "r²SCAN's are 4.70 Å apart.", "r²SCAN": -0.074, "PBEsol": -0.07, "RPBE": -0.069}, {"member": "fcc-Co, with Cu (in place of Co) and C (between the sites)", "note": "r²SCAN's are 3.04 Å apart. Its own record lists doubts.", "r²SCAN": 0.055, "PBEsol": 0.047, "RPBE": 0.048}], "agreement": {"margin": 0.02, "all methods": {"on_each_member's_sign": {"agree": 6, "disagree": 0}, "on_each_pair's_order": {"agree": 14, "disagree": 0, "too_close_to_tell": 1}}, "PBEsol against r²SCAN": {"on_each_member's_sign": {"agree": 6, "disagree": 0}, "on_each_pair's_order": {"agree": 15, "disagree": 0}, "mean_difference": -0.0112, "mean_absolute_difference_as_percent_of_the_mean_size": 4.4, "mean_absolute_difference_in_changes_between_members_as_percent_of_their_mean_size": 5.0}, "RPBE against r²SCAN": {"on_each_member's_sign": {"agree": 6, "disagree": 0}, "on_each_pair's_order": {"agree": 14, "disagree": 0, "too_close_to_tell": 1}, "mean_difference": -0.056, "mean_absolute_difference_as_percent_of_the_mean_size": 20.1, "mean_absolute_difference_in_changes_between_members_as_percent_of_their_mean_size": 21.8}}}, {"quantity": "the binding energy of the closest form calculated (r²SCAN's lowest of any within 0.15 Å of the least distance), positive where the two attract, in eV", "methods_and_checks": [{"for": ["Ir, with Cu (in place of Ir) and C (between the sites)", "Mo, with Cu (in place of Mo) and C (between the sites)", "Rh, with Cu (in place of Rh) and C (between the sites)", "Ru, with Cu (in place of Ru) and C (between the sites)", "RuAl, with Cu (in place of Ru) and C (between the sites)"], "about": "Plane-wave PAW DFT in VASP 6.6.1, at 0 K and with no zero-point energy, in one periodic supercell of the ideal crystal. The learned potential PET-MAD proposed starts, and r²SCAN relaxed them. PBEsol and RPBE are single points on those structures, scaled to each one's own volume, and might themselves prefer others. All three share r²SCAN's corrections for a denser k-mesh and for elastic images. Against five measured pairs of substitutional metals in Cu and Ag, r²SCAN's mean error is 0.03 eV (29%), and it missed our mark on their differences, so close members may be out of order. It binds six measured pairs with interstitial guests in Nb and Ta 8 to 80% too weakly, which met our mark for two interstitials, and missed it for an interstitial with a substitutional guest. Compounds haven't been checked. In three tests in Al and Cu, a larger cell moved r²SCAN's values by 0.001 to 0.08 eV (2 to 60%)."}, {"for": ["fcc-Co, with Cu (in place of Co) and C (between the sites)"], "about": "Plane-wave PAW DFT in VASP 6.6.1, at 0 K and with no zero-point energy, in one periodic supercell of the ideal crystal. The learned potential PET-MAD proposed starts, and r²SCAN relaxed them. PBEsol and RPBE are single points on those structures, scaled to each one's own volume, and might themselves prefer others. All three share r²SCAN's corrections for a denser k-mesh and for elastic images. Against five measured pairs of substitutional metals in Cu and Ag, r²SCAN's mean error is 0.03 eV (29%), and it missed our mark on their differences, so close members may be out of order. It binds six measured pairs with interstitial guests in Nb and Ta 8 to 80% too weakly, which met our mark for two interstitials, and missed it for an interstitial with a substitutional guest. Compounds haven't been checked. In three tests in Al and Cu, a larger cell moved r²SCAN's values by 0.001 to 0.08 eV (2 to 60%). r²SCAN overstates cobalt's moment, which may shift these energies. In this host it often binds close pairs with C or N far more strongly than the other two methods, by enough to change the sign."}], "members": [{"member": "Ir, with Cu (in place of Ir) and C (between the sites)", "note": "r²SCAN's are 2.04 Å apart.", "r²SCAN": 0.429, "PBEsol": 0.389, "RPBE": 0.342}, {"member": "Mo, with Cu (in place of Mo) and C (between the sites)", "note": "r²SCAN's are 1.89 Å apart. Its own record lists doubts.", "r²SCAN": 0.811, "PBEsol": 0.807, "RPBE": 0.629}, {"member": "Rh, with Cu (in place of Rh) and C (between the sites)", "note": "r²SCAN's are 2.01 Å apart.", "r²SCAN": 0.062, "PBEsol": 0.047, "RPBE": 0.015}, {"member": "Ru, with Cu (in place of Ru) and C (between the sites)", "note": "r²SCAN's are 1.96 Å apart.", "r²SCAN": 0.205, "PBEsol": 0.186, "RPBE": 0.14}, {"member": "RuAl, with Cu (in place of Ru) and C (between the sites)", "note": "r²SCAN's are 2.25 Å apart.", "r²SCAN": -0.359, "PBEsol": -0.396, "RPBE": -0.331}, {"member": "fcc-Co, with Cu (in place of Co) and C (between the sites)", "note": "r²SCAN's are 1.93 Å apart. Its own record lists doubts.", "r²SCAN": -0.012, "PBEsol": -0.31, "RPBE": -0.257}], "agreement": {"margin": 0.02, "all methods": {"on_each_member's_sign": {"agree": 4, "disagree": 0, "too_close_to_tell": 2}, "on_each_pair's_order": {"agree": 15, "disagree": 0}}, "PBEsol against r²SCAN": {"on_each_member's_sign": {"agree": 5, "disagree": 0, "too_close_to_tell": 1}, "on_each_pair's_order": {"agree": 15, "disagree": 0}, "mean_difference": -0.0688, "mean_absolute_difference_as_percent_of_the_mean_size": 22.0, "mean_absolute_difference_in_changes_between_members_as_percent_of_their_mean_size": 21.4}, "RPBE against r²SCAN": {"on_each_member's_sign": {"agree": 4, "disagree": 0, "too_close_to_tell": 2}, "on_each_pair's_order": {"agree": 15, "disagree": 0}, "mean_difference": -0.0997, "mean_absolute_difference_as_percent_of_the_mean_size": 34.8, "mean_absolute_difference_in_changes_between_members_as_percent_of_their_mean_size": 24.5}}}]}